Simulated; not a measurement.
{"subject": "Diffusion of Ti along the Σ5 (210)[001] symmetric tilt boundary of W (bcc)", "series": ["Solutes and the host's own atoms diffusing along the Σ5 (210)[001] symmetric tilt boundary of W (bcc), in which the moving element changes", "Diffusion of Ti along grain boundaries of W (bcc), in which the boundary changes", "Diffusion of Ti along the Σ5 (210)[001] symmetric tilt boundary of metals, in which the host changes"], "method": "Plane-wave PAW r²SCAN, at a cutoff of 360 eV, with no spin–orbit coupling, zero-point energy, tunnelling or entropy. The periodic cell has 146 sites and one defect, 7.1 Å from its images. Its size is fixed, as are the atoms at its second boundary, 13.2 Å away. The perfect crystal's cell has 128 sites, and meshes that are about as dense. A learned potential proposed the defect's forms and the hops between them, some of several atoms at once, within about 4.5 Å of the boundary. An optimiser of ours then relaxed on r²SCAN's forces the forms that might be lowest, and the forms and saddles of the lowest routes, aiming at 0.03 eV/Å, on 4 k-points and with a Gaussian smearing of 0.25 eV. Those runs had no spin. It passed by those of the host's hops that the potential, corrected by the case's DFT results, put about 0.3 eV or more under their route's top. For some lesser hop it found only a path that stays under the route's top, and no saddle. Hops in which atoms pass from site to site in a ring round the cell were left out. Each relaxed hop was traced from end to end, in steps that move no atom by more than about 1 Å, so a short one may have no points but its ends and its top. No frequencies were calculated. Each energy is a single point on 24 k-points, with a search for lower electronic states, extrapolated from a smearing of 0.15 eV. There the program solves a few k-points and interpolates to the rest, and the search's trials take a coarser mesh. The other methods are such single points on r²SCAN's deciding structures, on 24 k-points, scaled to their own volume of W: PBEsol (330 eV, lengths × 0.9952) and RPBE (330 eV, lengths × 1.0091). Lengths, charges and moments are r²SCAN's. A route is a chain of hops that carries Ti on without end, at least partly along the named direction, and its migration barrier is its highest point over that defect's lowest form. A guest and its vacancy or extra atom travel together, within about half the cell's width, so routes on which they part are left out. Each activation energy counts from the lowest state in its own cell, so where the boundary binds the mover it can have a higher one than the crystal and still carry more. An activation energy adds the cost of forming that defect from the lowest state of Ti in the same cell, with the host's atoms taken from or given to the perfect crystal.", "known_errors": "In random cases without a gap, a second search, twice as hard and on another potential, changed the easiest direction's value by 0.03 eV on average (2% of the mean value), and by over 0.1 eV in 4 of 32, and the other direction's by 0.02 eV on average (1% of the mean value), and by over 0.1 eV in 3 of 32. In tests, mostly of metals' grain boundaries, a new search in a cell of about twice the area changed the easiest direction's value by 0.15 eV on average (8% of the mean value), and by over 0.1 eV in 7 of 12, and the other direction's by 0.13 eV on average (6% of the mean value), and by over 0.1 eV in 3 of 11. One ordered boundary or interface at 0 K isn't a real one, which is more disordered and has many routes.", "lab_check": "This sort missed its lab check, of activation energies in metals. Differences between guests in one metal were off by 0.41 eV, or 148% of their measured size. Differences between metals' self-diffusion were off by 0.50 eV, or 54% of their measured size. Most guests' measurements are of the triple product, which includes segregation, and were compared with the route's top over the guest in the perfect crystal. The median of three of our higher-energy boundaries stood for a polycrystal. Each was taken in its easiest direction, though a real polycrystal needs the harder ones too.", "clean_boundary": {"method": "r²SCAN", "crystal": "bcc", "sigma": 5, "disorientation_deg": 36.87, "energy_J_m2": 2.856, "excess_volume_A": 0.3, "work_of_separation_J_m2": 5.21, "roomiest_hole_radius_A": 2.09, "roomiest_hole_radius_in_the_bulk_A": 1.77, "repeat_in_coincidence_cells": 4, "found_by": "A search of 7,752 trials on interatomic potentials, ranked by the learned PET-MAD, varied the grains' slide, the boundary's number of atoms and its repeat, at the crystal's composition. r²SCAN relaxed the lowest candidates, and this is the lowest of those that ended soundly, or the simplest that ties with it. Another form lies within 3% of its energy."}, "doubts": ["Some of these results are doubtful; see the notes after them."], "in_the_perfect_crystal": [{"defect": "Ti on a site", "searched": {"PET-MAD": {"starts": 5, "forms": 1}, "r²SCAN": {"forms": 1}}, "forms": [{"form": "A", "Ti": {"neighbours_A": {"W": [2.75, 2.75, 2.75, 2.75, 2.75, 2.75, 2.75, 2.75, 3.16, 3.16, 3.16, 3.16, 3.16, 3.16]}, "next_atom_beyond_those_A": 4.48, "Voronoi_volume_A3": 16.0, "from_the_nearest_W_site_A": 0.0, "Bader_charge_e": 1.28}, "over_the_lowest_form_eV": {"r²SCAN": 0.0}}], "lowest_form_over_the_lowest_state_of_Ti_here_eV": {"r²SCAN": 0.0, "PBEsol": 0.0, "RPBE": 0.0}}, {"defect": "Ti in place of W, with one W vacancy", "searched": {"PET-MAD": {"starts": 25, "forms": 5, "paths": 15}, "r²SCAN": {"forms": 4, "paths": 2, "further_tops_looked_at": 1}}, "forms": [{"form": "A", "Ti": {"neighbours_A": {"W": [2.75, 2.75, 2.75, 2.75, 2.75, 2.75, 2.76, 2.77, 3.16, 3.16, 3.16, 3.16, 3.16, 3.17]}, "next_atom_beyond_those_A": 4.48, "Voronoi_volume_A3": 16.0, "from_the_nearest_W_site_A": 0.0, "Bader_charge_e": 1.28}, "emptiest_W_site_before_it_was_emptied": {"neighbours_A": {"W": [2.74, 2.74, 2.74, 2.74, 2.74, 2.74, 2.74, 2.74, 3.17, 3.17, 3.17, 3.17, 3.17, 3.17]}, "next_atom_beyond_those_A": 4.48, "Voronoi_volume_A3": 15.9}, "nearest_atom_to_that_site_now_A": 2.71, "Ti_to_that_A": 5.25, "over_the_lowest_form_eV": {"r²SCAN": 0.0}}, {"form": "B", "Ti": {"neighbours_A": {"W": [2.75, 2.75, 2.75, 2.75, 2.76, 2.76, 2.76, 2.76, 3.15, 3.15, 3.15, 3.15, 3.16, 3.17]}, "next_atom_beyond_those_A": 4.47, "Voronoi_volume_A3": 16.0, "from_the_nearest_W_site_A": 0.01, "Bader_charge_e": 1.28}, "emptiest_W_site_before_it_was_emptied": {"neighbours_A": {"W": [2.74, 2.74, 2.74, 2.74, 2.74, 2.74, 2.74, 2.74, 3.17, 3.17, 3.17, 3.17, 3.17, 3.17]}, "next_atom_beyond_those_A": 4.48, "Voronoi_volume_A3": 15.9}, "nearest_atom_to_that_site_now_A": 2.71, "Ti_to_that_A": 4.47, "over_the_lowest_form_eV": {"r²SCAN": 0.03}}, {"form": "C", "Ti": {"neighbours_A": {"W": [2.75, 2.75, 2.75, 2.75, 2.75, 2.75, 2.75, 2.79, 3.16, 3.16, 3.16, 3.16, 3.16, 3.16]}, "next_atom_beyond_those_A": 4.48, "Voronoi_volume_A3": 16.0, "from_the_nearest_W_site_A": 0.0, "Bader_charge_e": 1.27}, "emptiest_W_site_before_it_was_emptied": {"neighbours_A": {"W": [2.74, 2.74, 2.74, 2.74, 2.74, 2.74, 2.74, 2.74, 3.17, 3.17, 3.17, 3.17, 3.17, 3.17]}, "next_atom_beyond_those_A": 4.48, "Voronoi_volume_A3": 15.9}, "nearest_atom_to_that_site_now_A": 2.7, "Ti_to_that_A": 5.49, "over_the_lowest_form_eV": {"r²SCAN": 0.1}}, {"form": "D", "Ti": {"neighbours_A": {"W": [2.73, 2.73, 2.73, 2.77, 2.77, 2.78, 2.84, 3.09, 3.09, 3.09, 3.21, 3.21, 3.21]}, "next_atom_beyond_those_A": 4.37, "Voronoi_volume_A3": 17.8, "from_the_nearest_W_site_A": 0.1, "Bader_charge_e": 1.3}, "emptiest_W_site_before_it_was_emptied": {"neighbours_A": {"W": [2.74, 2.74, 2.74, 2.74, 2.74, 2.74, 2.74, 2.74, 3.17, 3.17, 3.17, 3.17, 3.17, 3.17]}, "next_atom_beyond_those_A": 4.48, "Voronoi_volume_A3": 15.9}, "nearest_atom_to_that_site_now_A": 2.64, "Ti_to_that_A": 2.64, "over_the_lowest_form_eV": {"r²SCAN": 0.11}}], "lowest_form_over_the_lowest_state_of_Ti_here_eV": {"r²SCAN": 3.6, "PBEsol": 3.44, "RPBE": 3.23}, "main_hops": [{"hop": 1, "between_forms": ["D", "D"], "atoms_that_move_A": [["Ti", 2.54]], "Ti_at_the_top": {"neighbours_A": {"W": [2.69, 2.69, 2.69, 2.69, 2.69, 2.69]}, "next_atom_beyond_those_A": 3.4, "Voronoi_volume_A3": 19.8, "Bader_charge_e": 1.25}, "top_over_its_two_ends_eV": {"r²SCAN": [1.26, 1.26]}, "top_over_the_lowest_form_eV": {"r²SCAN": 1.38}}, {"hop": 2, "between_forms": ["D", "B"], "atoms_that_move_A": [["W", 2.67]], "W_at_the_top": {"neighbours_A": {"W": [2.67, 2.67, 2.67, 2.69, 2.7, 2.7]}, "next_atom_beyond_those_A": 3.26, "Voronoi_volume_A3": 19.5, "Bader_charge_e": 0.07}, "top_over_its_two_ends_eV": {"r²SCAN": [1.85, 1.94]}, "top_over_the_lowest_form_eV": {"r²SCAN": 1.97}}], "lowest_route_in_any_direction": {"hops_in_a_repeat": 7, "repeat_A": 2.74, "highest_hop": 2, "migration_barrier_eV": {"r²SCAN": 1.97, "PBEsol": 1.85, "RPBE": 1.75}}}, {"defect": "Ti as an interstitial, or on a site beside an interstitial W atom", "not_calculated": "The learned potential put this defect's forms, and any routes that it found, over 1 eV above another's."}], "at_the_boundary": [{"defect": "Ti on a site", "searched": {"PET-MAD": {"starts": 41, "forms": 25}, "r²SCAN": {"forms": 6}}, "forms": [{"form": "A", "Ti": {"height_A": 1.46, "neighbours_A": {"W": [2.76, 2.76, 2.77, 2.82, 2.84, 2.89, 2.92, 3.18, 3.19, 3.3, 3.32, 3.34, 3.35, 3.36]}, "next_atom_beyond_those_A": 3.6, "Voronoi_volume_A3": 18.4, "from_the_nearest_W_site_A": 0.12, "Bader_charge_e": 1.31}, "over_the_lowest_form_eV": {"r²SCAN": 0.0}}, {"form": "B", "Ti": {"height_A": 1.42, "neighbours_A": {"W": [2.77, 2.78, 2.78, 2.82, 2.83, 2.9, 2.96, 3.16, 3.2, 3.28, 3.32, 3.34, 3.36, 3.38, 3.53]}, "next_atom_beyond_those_A": 4.01, "Voronoi_volume_A3": 18.5, "from_the_nearest_W_site_A": 0.1, "Bader_charge_e": 1.3}, "over_the_lowest_form_eV": {"r²SCAN": 0.01}}], "lowest_form_over_the_lowest_state_of_Ti_here_eV": {"r²SCAN": 0.0, "PBEsol": 0.0, "RPBE": 0.0}}, {"defect": "Ti in place of W, with one W vacancy", "searched": {"PET-MAD": {"starts": 296, "forms": 342, "paths": 857}, "r²SCAN": {"forms": 83, "paths": 26, "further_tops_looked_at": 52}}, "forms": [{"form": "A", "Ti": {"height_A": 1.21, "neighbours_A": {"W": [2.82, 2.86, 2.88, 2.89, 3.05, 3.06, 3.12, 3.17, 3.17, 3.18, 3.2, 3.23, 3.34, 3.46, 3.46]}, "next_atom_beyond_those_A": 3.93, "Voronoi_volume_A3": 19.5, "from_the_nearest_W_site_A": 0.24, "Bader_charge_e": 1.34}, "emptiest_W_site_before_it_was_emptied": {"height_A": 0.32, "neighbours_A": {"W": [2.52, 2.58, 2.63, 2.66, 2.74, 2.78, 2.79, 2.94, 3.04]}, "next_atom_beyond_those_A": 3.29, "Voronoi_volume_A3": 16.1}, "nearest_atom_to_that_site_now_A": 1.61, "Ti_to_that_A": 6.66, "host_atoms_well_off_their_sites": 2, "over_the_lowest_form_eV": {"r²SCAN": 0.0}}, {"form": "B", "Ti": {"height_A": 1.24, "neighbours_A": {"W": [2.83, 2.85, 2.85, 2.92, 3.02, 3.05, 3.14, 3.18, 3.2, 3.23, 3.23, 3.24, 3.39, 3.43, 3.45]}, "next_atom_beyond_those_A": 3.94, "Voronoi_volume_A3": 19.6, "from_the_nearest_W_site_A": 0.23, "Bader_charge_e": 1.32}, "emptiest_W_site_before_it_was_emptied": {"height_A": 0.32, "neighbours_A": {"W": [2.52, 2.58, 2.63, 2.66, 2.74, 2.78, 2.79, 2.94, 3.04]}, "next_atom_beyond_those_A": 3.29, "Voronoi_volume_A3": 16.1}, "nearest_atom_to_that_site_now_A": 1.65, "Ti_to_that_A": 6.68, "host_atoms_well_off_their_sites": 3, "over_the_lowest_form_eV": {"r²SCAN": 0.12}}, {"form": "C", "Ti": {"height_A": 1.02, "neighbours_A": {"W": [2.55, 2.67, 2.69, 2.71, 2.72, 2.72, 2.91, 3.06, 3.07, 3.13, 3.17, 3.17, 3.35]}, "next_atom_beyond_those_A": 4.14, "Voronoi_volume_A3": 16.1, "from_the_nearest_W_site_A": 0.1, "Bader_charge_e": 1.19}, "emptiest_W_site_before_it_was_emptied": {"height_A": 0.32, "neighbours_A": {"W": [2.52, 2.58, 2.63, 2.66, 2.74, 2.78, 2.79, 2.94, 3.04]}, "next_atom_beyond_those_A": 3.29, "Voronoi_volume_A3": 16.1}, "nearest_atom_to_that_site_now_A": 1.57, "Ti_to_that_A": 6.85, "host_atoms_well_off_their_sites": 2, "over_the_lowest_form_eV": {"r²SCAN": 0.59}}, {"form": "D", "Ti": {"height_A": 1.39, "neighbours_A": {"W": [2.7, 2.71, 2.81, 2.84, 2.9, 2.97, 3.14, 3.22, 3.24, 3.32, 3.34, 3.36, 3.36, 3.41]}, "next_atom_beyond_those_A": 3.8, "Voronoi_volume_A3": 19.3, "from_the_nearest_W_site_A": 0.24, "Bader_charge_e": 1.28}, "emptiest_W_site_before_it_was_emptied": {"height_A": 2.48, "neighbours_A": {"W": [2.62, 2.66, 2.68, 2.74, 2.74, 2.78, 2.79, 2.81, 3.08, 3.11, 3.12, 3.16, 3.18]}, "next_atom_beyond_those_A": 4.33, "Voronoi_volume_A3": 15.7}, "nearest_atom_to_that_site_now_A": 1.56, "Ti_to_that_A": 2.7, "host_atoms_well_off_their_sites": 1, "over_the_lowest_form_eV": {"r²SCAN": 1.8}}, {"form": "E", "Ti": {"height_A": 0.18, "neighbours_A": {"W": [2.58, 2.62, 2.74, 2.74, 2.76, 2.79, 2.8, 3.05]}, "next_atom_beyond_those_A": 3.28, "Voronoi_volume_A3": 17.4, "from_the_nearest_W_site_A": 0.3, "Bader_charge_e": 1.16}, "emptiest_W_site_before_it_was_emptied": {"height_A": 1.06, "neighbours_A": {"W": [2.62, 2.67, 2.68, 2.69, 2.73, 2.75, 2.86, 2.94, 3.09, 3.14, 3.15, 3.18, 3.36]}, "next_atom_beyond_those_A": 4.21, "Voronoi_volume_A3": 16.1}, "nearest_atom_to_that_site_now_A": 1.57, "Ti_to_that_A": 3.13, "host_atoms_well_off_their_sites": 2, "over_the_lowest_form_eV": {"r²SCAN": 2.74}}, {"form": "F", "Ti": {"height_A": 2.46, "neighbours_A": {"W": [2.6, 2.68, 2.68, 2.74, 2.79, 2.8, 2.82, 3.0, 3.09, 3.15, 3.22, 3.22]}, "next_atom_beyond_those_A": 4.32, "Voronoi_volume_A3": 17.8, "from_the_nearest_W_site_A": 0.1, "Bader_charge_e": 1.23}, "emptiest_W_site_before_it_was_emptied": {"height_A": 1.56, "neighbours_A": {"W": [2.72, 2.73, 2.78, 2.78, 2.79, 2.81, 2.82]}, "next_atom_beyond_those_A": 3.18, "Voronoi_volume_A3": 18.0}, "nearest_atom_to_that_site_now_A": 2.65, "Ti_to_that_A": 2.69, "over_the_lowest_form_eV": {"r²SCAN": 2.91}}], "main_hops": [{"hop": 1, "between_forms": ["one that isn't listed", "one that isn't listed"], "atoms_that_move_A": [["W", 1.65], ["W", 1.26], ["W", 0.81]], "W_at_the_top": {"height_A": 0.9, "neighbours_A": {"Ti": [2.46], "W": [2.6, 2.62, 2.72, 2.85, 2.88, 2.93, 3.15]}, "next_atom_beyond_those_A": 3.5, "Voronoi_volume_A3": 18.5, "Bader_charge_e": -0.17}, "top_over_the_lowest_form_eV": {"r²SCAN": 2.98}}, {"hop": 2, "between_forms": ["one that isn't listed", "E"], "atoms_that_move_A": [["W", 1.68], ["Ti", 1.31], ["W", 0.85]], "Ti_at_the_top": {"height_A": 0.17, "neighbours_A": {"W": [2.58, 2.69, 2.73, 2.74, 2.81, 2.81, 2.82, 3.03, 3.23, 3.28, 3.29]}, "next_atom_beyond_those_A": 3.52, "Voronoi_volume_A3": 17.6, "Bader_charge_e": 1.21}, "top_over_the_lowest_form_eV": {"r²SCAN": 2.98}}, {"hop": 3, "between_forms": ["E", "C"], "atoms_that_move_A": [["Ti", 3.04], ["W", 2.32], ["W", 1.79], ["W", 1.48], ["W", 1.42], ["W", 1.2]], "Ti_at_the_top": {"height_A": 0.28, "neighbours_A": {"W": [2.57, 2.6, 2.63, 2.69, 2.74, 2.76, 2.78]}, "next_atom_beyond_those_A": 3.16, "Voronoi_volume_A3": 16.9, "Bader_charge_e": 1.09}, "top_over_its_two_ends_eV": {"r²SCAN": [0.26, 2.41]}, "top_over_the_lowest_form_eV": {"r²SCAN": 3.0}}, {"hop": 4, "between_forms": ["F", "D"], "atoms_that_move_A": [["Ti", 2.61], ["W", 1.22]], "Ti_at_the_top": {"height_A": 2.17, "neighbours_A": {"W": [2.56, 2.66, 2.68, 2.69, 2.8, 2.82, 3.05]}, "next_atom_beyond_those_A": 3.28, "Voronoi_volume_A3": 20.3, "Bader_charge_e": 1.21}, "top_over_its_two_ends_eV": {"r²SCAN": [0.73, 1.84]}, "top_over_the_lowest_form_eV": {"r²SCAN": 3.64}}], "lowest_route_along_[001]": {"hops_in_a_repeat": 40, "repeat_A": {"[001]": 12.68, "[1-20]": 0.0}, "highest_hop": 3, "migration_barrier_eV": {"r²SCAN": 3.0, "PBEsol": 2.95, "RPBE": 2.9}}, "lowest_route_along_[1-20]": {"hops_in_a_repeat": 16, "repeat_A": {"[001]": 0.0, "[1-20]": 7.09}, "highest_hop": 4, "migration_barrier_eV": {"r²SCAN": 3.64, "PBEsol": 3.68, "RPBE": 3.49}}}, {"defect": "Ti as an interstitial, or on a site beside an interstitial W atom", "searched": {"PET-MAD": {"starts": 347, "forms": 171, "paths": 1676}, "r²SCAN": {"forms": 63, "paths": 24, "further_tops_looked_at": 37}}, "forms": [{"form": "A", "Ti": {"height_A": 2.18, "neighbours_A": {"W": [2.22, 2.48, 2.55, 2.68, 2.71, 2.81, 2.85, 2.9]}, "next_atom_beyond_those_A": 3.03, "Voronoi_volume_A3": 14.6, "from_the_nearest_W_site_A": 0.62, "Bader_charge_e": 0.97}, "W_atom_farthest_off_a_site": {"height_A": 0.02, "neighbours_A": {"Ti": [2.22], "W": [2.46, 2.56, 2.66, 2.83, 2.84]}, "next_atom_beyond_those_A": 2.98, "Voronoi_volume_A3": 15.8, "from_the_nearest_W_site_A": 1.63}, "Ti_to_that_A": 2.22, "host_atoms_well_off_their_sites": 1, "over_the_lowest_form_eV": {"r²SCAN": 0.0}}, {"form": "B", "Ti": {"height_A": 1.49, "neighbours_A": {"W": [2.77, 2.8, 2.83, 2.85, 2.87, 2.91, 2.91, 3.16, 3.18, 3.21, 3.23, 3.24, 3.37, 3.39, 3.49]}, "next_atom_beyond_those_A": 4.14, "Voronoi_volume_A3": 18.6, "from_the_nearest_W_site_A": 0.26, "Bader_charge_e": 1.33}, "W_atom_farthest_off_a_site": {"height_A": 0.18, "neighbours_A": {"W": [2.48, 2.5, 2.6, 2.62, 2.63, 2.7, 2.82, 2.85]}, "next_atom_beyond_those_A": 3.15, "Voronoi_volume_A3": 15.5, "from_the_nearest_W_site_A": 1.53}, "Ti_to_that_A": 3.16, "host_atoms_well_off_their_sites": 5, "over_the_lowest_form_eV": {"r²SCAN": 0.01}}, {"form": "C", "Ti": {"height_A": 0.04, "neighbours_A": {"W": [2.22, 2.44, 2.56, 2.65, 2.83, 2.85]}, "next_atom_beyond_those_A": 3.01, "Voronoi_volume_A3": 15.8, "from_the_nearest_W_site_A": 1.66, "Bader_charge_e": 0.96}, "over_the_lowest_form_eV": {"r²SCAN": 0.04}}, {"form": "D", "Ti": {"height_A": 2.18, "neighbours_A": {"W": [2.21, 2.51, 2.51, 2.69, 2.7, 2.84, 2.85, 2.86]}, "next_atom_beyond_those_A": 3.02, "Voronoi_volume_A3": 14.6, "from_the_nearest_W_site_A": 0.67, "Bader_charge_e": 0.96}, "W_atom_farthest_off_a_site": {"height_A": 0.01, "neighbours_A": {"Ti": [2.21], "W": [2.5, 2.52, 2.66, 2.83, 2.85]}, "next_atom_beyond_those_A": 3.02, "Voronoi_volume_A3": 15.8, "from_the_nearest_W_site_A": 1.57}, "Ti_to_that_A": 2.21, "host_atoms_well_off_their_sites": 1, "over_the_lowest_form_eV": {"r²SCAN": 0.04}}, {"form": "E", "Ti": {"height_A": 0.04, "neighbours_A": {"W": [2.22, 2.49, 2.5, 2.66, 2.83, 2.84]}, "next_atom_beyond_those_A": 3.06, "Voronoi_volume_A3": 15.8, "from_the_nearest_W_site_A": 1.6, "Bader_charge_e": 0.96}, "over_the_lowest_form_eV": {"r²SCAN": 0.07}}, {"form": "F", "Ti": {"height_A": 1.07, "neighbours_A": {"W": [2.69, 2.7, 2.75, 2.75, 2.78, 2.79, 2.8, 3.05, 3.12, 3.15, 3.15, 3.16, 3.28, 3.43]}, "next_atom_beyond_those_A": 4.33, "Voronoi_volume_A3": 16.8, "from_the_nearest_W_site_A": 0.2, "Bader_charge_e": 1.24}, "W_atom_farthest_off_a_site": {"height_A": 0.14, "neighbours_A": {"W": [2.33, 2.5, 2.51, 2.63, 2.74, 2.82]}, "next_atom_beyond_those_A": 3.12, "Voronoi_volume_A3": 16.1, "from_the_nearest_W_site_A": 1.7}, "Ti_to_that_A": 3.12, "host_atoms_well_off_their_sites": 1, "over_the_lowest_form_eV": {"r²SCAN": 0.52}}, {"form": "G", "Ti": {"height_A": 1.08, "neighbours_A": {"W": [2.6, 2.61, 2.66, 2.73, 2.74, 2.77, 2.87, 3.05, 3.13, 3.14, 3.17]}, "next_atom_beyond_those_A": 3.27, "Voronoi_volume_A3": 16.5, "from_the_nearest_W_site_A": 0.14, "Bader_charge_e": 1.19}, "W_atom_farthest_off_a_site": {"height_A": 0.02, "neighbours_A": {"W": [2.34, 2.38, 2.6, 2.67, 2.7, 2.91, 2.92, 2.94, 2.95, 3.06]}, "next_atom_beyond_those_A": 3.55, "Voronoi_volume_A3": 15.2, "from_the_nearest_W_site_A": 1.72}, "Ti_to_that_A": 3.55, "host_atoms_well_off_their_sites": 1, "over_the_lowest_form_eV": {"r²SCAN": 0.55}}, {"form": "H", "Ti": {"height_A": 1.11, "neighbours_A": {"W": [2.71, 2.72, 2.72, 2.74, 2.75, 2.76, 2.77, 2.81, 3.01, 3.05, 3.16, 3.17, 3.33]}, "next_atom_beyond_those_A": 3.67, "Voronoi_volume_A3": 16.1, "from_the_nearest_W_site_A": 0.23, "Bader_charge_e": 1.21}, "W_atom_farthest_off_a_site": {"height_A": 0.04, "neighbours_A": {"W": [2.33, 2.55, 2.58, 2.59, 2.62, 2.98, 3.0, 3.08], "Ti": [3.01]}, "next_atom_beyond_those_A": 3.56, "Voronoi_volume_A3": 16.5, "from_the_nearest_W_site_A": 1.58}, "Ti_to_that_A": 3.01, "host_atoms_well_off_their_sites": 1, "over_the_lowest_form_eV": {"r²SCAN": 0.55}}], "main_hops": [{"hop": 1, "between_forms": ["E", "C"], "atoms_that_move_A": [["Ti", 3.04], ["W", 1.0], ["W", 0.95]], "Ti_at_the_top": {"height_A": 0.02, "neighbours_A": {"W": [2.22, 2.39, 2.62, 2.64, 2.68]}, "next_atom_beyond_those_A": 2.89, "Voronoi_volume_A3": 15.3, "Bader_charge_e": 0.91}, "top_over_its_two_ends_eV": {"r²SCAN": [0.34, 0.38]}, "top_over_the_lowest_form_eV": {"r²SCAN": 0.41}}, {"hop": 2, "between_forms": ["one that isn't listed", "one that isn't listed"], "atoms_that_move_A": [["Ti", 3.57], ["W", 0.83]], "Ti_at_the_top": {"height_A": 0.07, "neighbours_A": {"W": [2.2, 2.5, 2.59, 2.61, 2.7, 2.89]}, "next_atom_beyond_those_A": 3.02, "Voronoi_volume_A3": 15.7, "Bader_charge_e": 0.97}, "top_over_the_lowest_form_eV": {"r²SCAN": 0.42}}, {"hop": 3, "between_forms": ["E", "H"], "atoms_that_move_A": [["Ti", 3.04], ["W", 2.67], ["W", 1.79]], "Ti_at_the_top": {"height_A": 0.77, "neighbours_A": {"W": [2.3, 2.51, 2.58, 2.7, 2.75, 2.97]}, "next_atom_beyond_those_A": 3.05, "Voronoi_volume_A3": 16.2, "Bader_charge_e": 1.02}, "top_over_its_two_ends_eV": {"r²SCAN": [2.41, 1.93]}, "top_over_the_lowest_form_eV": {"r²SCAN": 2.48}}, {"hop": 4, "between_forms": ["G", "F"], "atoms_that_move_A": [["W", 2.98], ["W", 2.65], ["W", 2.5]], "W_at_the_top": {"height_A": 0.76, "neighbours_A": {"W": [2.4, 2.47, 2.56, 2.62, 2.8, 3.0, 3.03]}, "next_atom_beyond_those_A": 3.08, "Voronoi_volume_A3": 16.3, "Bader_charge_e": -0.17}, "top_over_its_two_ends_eV": {"r²SCAN": [2.06, 2.09]}, "top_over_the_lowest_form_eV": {"r²SCAN": 2.61}}], "lowest_route_along_[001]": {"hops_in_a_repeat": 6, "repeat_A": {"[001]": 12.68, "[1-20]": 0.0}, "highest_hop": 2, "migration_barrier_eV": {"r²SCAN": 0.42, "PBEsol": 0.51, "RPBE": 0.74}}, "lowest_route_along_[1-20]": {"hops_in_a_repeat": 12, "repeat_A": {"[001]": 0.0, "[1-20]": 7.09}, "highest_hop": 4, "migration_barrier_eV": {"r²SCAN": 2.61, "PBEsol": 2.53, "RPBE": 2.6}}}], "result": {"in the perfect crystal": {"carried_in_r²SCAN_by": "Ti in place of W, with one W vacancy", "activation_energy_eV": {"r²SCAN": 5.57, "PBEsol": 5.29, "RPBE": 4.98}}, "along [001]": {"carried_in_r²SCAN_by": "Ti as an interstitial, or on a site beside an interstitial W atom", "activation_energy_eV": {"r²SCAN": 3.0, "PBEsol": 2.96, "RPBE": 2.96}}, "along [1-20]": {"carried_in_r²SCAN_by": "Ti in place of W, with one W vacancy", "activation_energy_eV": {"r²SCAN": 4.04, "PBEsol": 4.05, "RPBE": 3.74}}, "segregation_energy_eV_negative_if_bound": {"r²SCAN": -0.09, "PBEsol": 0.0, "RPBE": -0.06}, "easiest_top_over_the_lowest_state_in_the_perfect_crystal_eV": {"r²SCAN": 2.91, "PBEsol": 2.96, "RPBE": 2.9}, "easiest_direction_less_the_perfect_crystal_eV": {"r²SCAN": -2.58, "PBEsol": -2.33, "RPBE": -2.02}, "agreement": "The methods agree on the sign. In r²SCAN, PBEsol and RPBE the activation energy is lower along the boundary. They span 0.56 eV, or 22% of the largest.", "with_the_segregation_energy_counted": {"about": "That difference plus the segregation energy is the change in the activation energy of the flux of Ti, while it's dilute and in equilibrium with the perfect crystal. A strongly bound one soon fills its sites, and then gains less.", "easiest_direction_less_the_perfect_crystal_eV": {"r²SCAN": -2.66, "PBEsol": -2.33, "RPBE": -2.08}, "agreement": "The methods agree on the sign. In r²SCAN, PBEsol and RPBE that flux has a lower activation energy along the boundary. They span 0.58 eV, or 22% of the largest."}, "log10_rates": {"about": "The common logarithm of (kT/h) exp(−E/kT), per second, with that activation energy as E. The prefactor is assumed, and entropies and correlation are left out, so it may be off by a few powers of ten.", "at_100_C": {"easiest direction": {"r²SCAN": -27.6, "PBEsol": -27.1, "RPBE": -27.1, "spread": 0.5}, "perfect crystal": {"r²SCAN": -62.3, "PBEsol": -58.6, "RPBE": -54.4, "spread": 7.9}}, "at_400_C": {"easiest direction": {"r²SCAN": -9.3, "PBEsol": -9.0, "RPBE": -9.0, "spread": 0.3}, "perfect crystal": {"r²SCAN": -28.6, "PBEsol": -26.5, "RPBE": -24.1, "spread": 4.5}}}}, "structures": {"of": "Ti as an interstitial, or on a site beside an interstitial W atom, at the boundary, relaxed in r²SCAN", "cell_A": [[12.676, 0.0, 0.0], [0.0, 7.0861, 0.0], [0.0, 0.0, 26.4684]], "boundary_at_z_A": 13.23, "symbols": "W W W W W W W W W W W W W W W W W W W W W W W W W W W W W W W W W W W W W W W W W W W W W W W W W W W W W W W W W W W W W W W W W W W W W W W W W W W W W W W W W W W W W W W W W W W W W W W W W W W W W W W W W W W W W W W W W W W W W W W W W W W W W W W W W W W W W W W W W W W W W W W W W W Ti", "lowest_form_A": [[3.17, 1.64, 0.0], [10.77, 1.75, 0.14], [0.67, 1.76, 0.32], [5.54, 4.14, 1.03], [8.75, 4.18, 1.05], [2.37, 4.17, 1.06], [11.91, 4.21, 1.06], [7.13, 6.47, 1.43], [4.02, 6.43, 1.46], [10.3, 6.39, 1.52], [0.83, 6.36, 1.56], [5.5, 6.36, 24.9], [8.72, 6.39, 24.95], [2.32, 6.43, 25.01], [11.88, 6.47, 25.04], [7.11, 4.21, 25.4], [3.97, 4.17, 25.41], [10.26, 4.18, 25.42], [0.79, 4.14, 25.44], [5.67, 1.76, 26.15], [8.24, 1.75, 26.32], [5.56, 1.43, 2.28], [8.8, 1.4, 2.38], [2.38, 1.38, 2.47], [11.91, 1.36, 2.51], [7.16, 3.52, 3.06], [3.97, 3.53, 3.08], [10.35, 3.52, 3.1], [0.8, 3.51, 3.12], [5.57, 5.68, 3.68], [8.75, 5.67, 3.71], [2.4, 5.66, 3.75], [11.92, 5.66, 3.77], [7.15, 0.67, 4.42], [3.99, 0.67, 4.46], [10.33, 0.67, 4.48], [0.82, 0.67, 4.52], [5.56, 2.81, 5.14], [8.75, 2.81, 5.16], [2.4, 2.81, 5.22], [11.92, 2.81, 5.23], [7.16, 4.92, 5.81], [3.98, 4.93, 5.85], [10.34, 4.93, 5.86], [0.82, 4.93, 5.9], [5.56, -0.04, 6.52], [8.75, -0.04, 6.54], [2.4, 7.04, 6.61], [11.92, 7.04, 6.63], [7.16, 2.07, 7.22], [3.97, 2.08, 7.29], [10.35, 2.08, 7.3], [0.82, 2.08, 7.34], [5.56, 4.2, 7.92], [8.75, 4.2, 7.93], [2.4, 4.21, 8.01], [11.92, 4.2, 8.02], [7.16, 6.3, 8.57], [3.97, 6.33, 8.69], [10.35, 6.32, 8.7], [0.82, 6.34, 8.76], [5.52, 1.37, 9.3], [8.8, 1.36, 9.3], [2.39, 1.34, 9.49], [11.92, 1.33, 9.51], [7.15, 3.46, 9.99], [4.0, 3.48, 10.09], [10.31, 3.48, 10.1], [0.82, 3.49, 10.13], [5.55, 5.61, 10.66], [8.78, 5.57, 10.67], [2.46, 5.62, 10.86], [11.9, 5.6, 10.92], [6.99, 0.36, 13.25], [4.0, 0.62, 11.7], [10.32, 0.58, 11.73], [0.8, 0.58, 11.8], [5.55, 2.73, 12.16], [8.71, 2.72, 12.17], [2.41, 2.92, 12.19], [11.87, 2.94, 12.2], [7.09, 4.86, 12.63], [4.57, 5.36, 13.2], [9.53, 5.42, 13.25], [2.02, 5.4, 13.43], [12.05, 5.38, 13.54], [7.12, 2.94, 14.39], [3.89, 2.98, 14.32], [10.32, 2.97, 14.32], [0.77, 2.94, 14.3], [5.32, 0.77, 15.01], [8.82, 0.77, 15.0], [2.33, 0.74, 14.79], [11.86, 0.76, 14.82], [7.09, 5.71, 15.5], [3.85, 5.72, 15.71], [10.31, 5.74, 15.75], [0.76, 5.75, 15.79], [5.49, 3.62, 16.39], [8.71, 3.62, 16.39], [2.32, 3.6, 16.4], [11.88, 3.61, 16.4], [7.1, 1.45, 17.05], [3.89, 1.47, 17.1], [10.3, 1.47, 17.08], [0.76, 1.46, 17.06], [5.52, 6.43, 17.76], [8.68, 6.43, 17.77], [2.33, 6.43, 17.8], [11.86, 6.43, 17.81], [7.1, 4.31, 18.45], [3.92, 4.3, 18.5], [10.28, 4.3, 18.51], [0.76, 4.29, 18.54], [5.51, 2.17, 19.16], [8.69, 2.17, 19.17], [2.34, 2.16, 19.19], [11.86, 2.16, 19.19], [7.1, 7.12, 19.86], [3.93, 7.12, 19.89], [10.27, 0.04, 19.9], [0.76, 0.04, 19.93], [5.52, 5.0, 20.59], [8.69, 5.0, 20.6], [2.34, 5.0, 20.62], [11.86, 5.0, 20.63], [7.1, 2.87, 21.24], [3.93, 2.87, 21.26], [10.27, 2.87, 21.29], [0.76, 2.87, 21.32], [5.52, 0.72, 21.96], [8.69, 0.72, 21.98], [2.34, 0.72, 22.01], [11.86, 0.73, 22.04], [7.1, 5.7, 22.71], [3.93, 5.7, 22.73], [10.27, 5.71, 22.75], [0.76, 5.72, 22.79], [5.54, 3.54, 23.35], [8.67, 3.56, 23.36], [2.37, 3.56, 23.38], [11.85, 3.56, 23.39], [7.11, 1.39, 23.96], [3.95, 1.41, 24.0], [10.22, 1.42, 24.09], [0.77, 1.45, 24.18], [7.21, 7.71, 11.05]], "top_of_the_easiest_route_A": [[3.17, 1.64, 0.0], [10.77, 1.75, 0.14], [0.67, 1.76, 0.32], [5.54, 4.14, 1.03], [8.75, 4.18, 1.05], [2.37, 4.17, 1.06], [11.91, 4.21, 1.06], [7.13, 6.47, 1.43], [4.02, 6.43, 1.46], [10.3, 6.39, 1.52], [0.83, 6.36, 1.56], [5.5, 6.36, 24.9], [8.72, 6.39, 24.95], [2.32, 6.43, 25.01], [11.88, 6.47, 25.04], [7.11, 4.21, 25.4], [3.97, 4.17, 25.41], [10.26, 4.18, 25.42], [0.79, 4.14, 25.44], [5.67, 1.76, 26.15], [8.24, 1.75, 26.32], [5.55, 1.44, 2.29], [8.78, 1.42, 2.38], [2.38, 1.39, 2.48], [11.9, 1.38, 2.51], [7.15, 3.55, 3.07], [3.96, 3.54, 3.09], [10.33, 3.54, 3.1], [0.79, 3.53, 3.12], [5.55, 5.7, 3.69], [8.72, 5.7, 3.71], [2.39, 5.68, 3.75], [11.9, 5.68, 3.76], [7.13, 0.71, 4.43], [3.98, 0.7, 4.47], [10.3, 0.7, 4.48], [0.8, 0.7, 4.51], [5.54, 2.84, 5.16], [8.71, 2.85, 5.17], [2.38, 2.84, 5.22], [11.9, 2.85, 5.23], [7.12, 4.98, 5.84], [3.96, 4.97, 5.87], [10.3, 4.97, 5.85], [0.8, 4.97, 5.89], [5.53, 0.0, 6.56], [8.7, 0.0, 6.55], [2.38, 7.08, 6.61], [11.89, 7.08, 6.6], [7.09, 2.14, 7.25], [3.95, 2.12, 7.32], [10.29, 2.14, 7.26], [0.81, 2.13, 7.32], [5.52, 4.25, 7.95], [8.69, 4.26, 7.95], [2.37, 4.25, 8.02], [11.88, 4.26, 8.02], [7.11, 6.38, 8.66], [3.94, 6.39, 8.71], [10.29, 6.35, 8.63], [0.78, 6.37, 8.76], [5.52, 1.41, 9.43], [8.63, 1.44, 9.29], [2.37, 1.4, 9.49], [11.94, 1.43, 9.35], [7.1, 3.56, 10.08], [3.96, 3.55, 10.11], [10.26, 3.59, 10.07], [0.78, 3.54, 10.15], [5.52, 5.7, 10.69], [8.67, 5.68, 10.76], [2.4, 5.67, 10.84], [11.83, 5.63, 10.96], [7.1, 0.68, 11.61], [3.91, 0.7, 11.7], [10.24, 0.8, 11.07], [0.7, 0.59, 11.79], [5.55, 2.89, 12.17], [8.66, 2.75, 12.15], [2.38, 2.92, 12.19], [11.81, 2.83, 12.19], [6.99, 5.36, 12.94], [4.44, 5.38, 13.09], [9.46, 4.89, 13.28], [1.95, 5.36, 13.4], [12.08, 5.14, 13.65], [7.13, 2.89, 14.29], [3.93, 2.93, 14.29], [10.39, 2.78, 14.42], [0.8, 2.88, 14.34], [5.55, 0.59, 14.7], [8.64, 0.67, 14.94], [2.43, 0.68, 14.77], [12.02, 0.73, 15.06], [7.14, 5.61, 15.57], [3.93, 5.66, 15.66], [10.35, 5.7, 15.74], [0.84, 5.69, 15.81], [5.54, 3.51, 16.35], [8.74, 3.54, 16.37], [2.38, 3.53, 16.39], [11.92, 3.56, 16.45], [7.12, 1.37, 17.0], [3.97, 1.38, 17.0], [10.31, 1.4, 17.11], [0.83, 1.41, 17.11], [5.55, 6.36, 17.73], [8.72, 6.36, 17.77], [2.4, 6.38, 17.79], [11.89, 6.38, 17.84], [7.14, 4.24, 18.44], [3.97, 4.24, 18.48], [10.3, 4.25, 18.52], [0.81, 4.25, 18.54], [5.54, 2.11, 19.14], [8.71, 2.11, 19.16], [2.39, 2.12, 19.18], [11.89, 2.12, 19.21], [7.13, 7.07, 19.84], [3.97, 7.08, 19.87], [10.3, -0.01, 19.91], [0.8, -0.0, 19.93], [5.54, 4.96, 20.58], [8.71, 4.96, 20.6], [2.38, 4.96, 20.62], [11.88, 4.96, 20.64], [7.12, 2.83, 21.23], [3.96, 2.83, 21.26], [10.29, 2.83, 21.29], [0.79, 2.84, 21.32], [5.54, 0.69, 21.96], [8.71, 0.69, 21.98], [2.36, 0.69, 22.01], [11.88, 0.7, 22.04], [7.12, 5.67, 22.7], [3.96, 5.68, 22.72], [10.29, 5.69, 22.75], [0.78, 5.7, 22.79], [5.55, 3.53, 23.35], [8.68, 3.54, 23.36], [2.38, 3.54, 23.38], [11.86, 3.54, 23.4], [7.12, 1.38, 23.96], [3.96, 1.39, 23.99], [10.23, 1.41, 24.09], [0.79, 1.44, 24.18], [10.49, 0.18, 13.16]]}, "notes_on_the_results": {"doubts": ["For Ti in place of W, with one W vacancy, at the boundary: in this narrow cell it can travel through its periodic image, by a closed row of displaced atoms or by leaving a part of itself behind, which is no lone defect's route. Such forms, and the hops whose proposed paths do so, were set aside. ", "For Ti in place of W, with one W vacancy, at the boundary: its highest hop along [001] moves 6 atoms at once, by 11.2 Å in all, in a cell only 7.1 Å wide, so its barrier may depend on that width.", "For Ti as an interstitial, or on a site beside an interstitial W atom, at the boundary: in this narrow cell it can travel through its periodic image, by a closed row of displaced atoms or by leaving a part of itself behind, which is no lone defect's route. Such forms, and the hops whose proposed paths do so, were set aside. ", "For Ti as an interstitial, or on a site beside an interstitial W atom, at the boundary: its highest hop along [1-20] moves 3 atoms at once, by 8.1 Å in all, in a cell only 7.1 Å wide, so its barrier may depend on that width."]}, "run_times": ["search for forms and paths on the learned potential PET-MAD, 47 runs (127 to 147 atoms): 2 to 3,607 s each on 8 vCPUs (AMD EPYC, Intel Xeon).", "search for forms and paths on the learned potential PET-MAD, 4 runs (145 to 147 atoms): 2,500 to 10,867 s each on 16 vCPUs (AMD EPYC).", "force constants on the learned potential PET-MAD, from which DFT's optimiser starts, 51 runs (145 to 147 atoms): 32 to 309 s each on 8 vCPUs (AMD EPYC, Intel Xeon).", "r²SCAN relaxations of forms, paths and saddles in the DFT code, 59 runs (145 to 147 atoms): 11 to 400 s each on one H100.", "r²SCAN single point, with a search for lower electronic states, in the DFT code, 26 runs (128 to 147 atoms): 34 to 52 s each on one H100.", "PBEsol stresses of the perfect crystal, for its lattice, in the DFT code (1 atoms): 4 s on 16 vCPUs (AMD EPYC).", "PBEsol single point, with a search for lower electronic states, in the DFT code, 11 runs (145 to 147 atoms): 22 to 33 s each on one H100.", "RPBE stresses of the perfect crystal, for its lattice, in the DFT code (1 atoms): 5 s on 16 vCPUs (AMD EPYC).", "RPBE single point, with a search for lower electronic states, in the DFT code, 11 runs (145 to 147 atoms): 20 to 36 s each on one H100.", "PBEsol single point, with a search for lower electronic states, in the DFT code, 2 runs (128 to 146 atoms): 88 to 849 s each on 16 vCPUs (AMD EPYC, Intel Xeon).", "RPBE single point, with a search for lower electronic states, in the DFT code, 2 runs (128 to 146 atoms): 81 to 449 s each on 16 vCPUs (AMD EPYC, Intel Xeon).", "r²SCAN relaxations of forms, paths and saddles in the DFT code, 5 runs (127 to 128 atoms): 152 to 631 s each on 8 vCPUs (AMD EPYC).", "PBEsol single point, with a search for lower electronic states, in the DFT code, 4 runs (127 to 128 atoms): 13 to 20 s each on one H200.", "RPBE single point, with a search for lower electronic states, in the DFT code, 4 runs (127 to 128 atoms): 18 to 21 s each on one H200.", "r²SCAN single point, with a search for lower electronic states, in the DFT code, 7 runs (127 to 128 atoms): 248 to 293 s each on 16 vCPUs (AMD EPYC)."]}